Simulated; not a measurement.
{"formula": "SiC", "space_group": "P6_3mc", "property": "Seebeck coefficient against doping and temperature", "of": {"carriers": "holes"}, "method": {"name": "Boltzmann equation at a constant relaxation time, on HSE06's bands with spin–orbit coupling, as our own script fitted them to its levels and r²SCAN's", "program": "Our DFT code and BoltzTraP2 26.3.1"}, "notes": ["BoltzTraP2 interpolated the bands from 175 k-points that symmetry leaves distinct, and misses further points near the edges by about 1 meV.", "Each mass is that of one parabolic band with as many holes and the same conductivity or Seebeck coefficient.", "The values without an axis are for grains of all orientations side by side.", "While one sign of carrier conducts, the coefficient depends on how the relaxation time changes with energy, and not on its length. The second set of values has scattering in proportion to the density of states, which in doped crystals missed measurements by more, nearly always falling short, and sometimes had the wrong sign.", "Doping only moves the Fermi level in the static crystal's bands, which is crude at 10²¹ per cm³. Phonon drag and polarons are left out, and whether the crystal can be so doped or so heated isn't calculated.", "The remaining notes are on the crystal's structure and ground state.", "The gap in r²SCAN is typically 20 to 30% too narrow, by our tests."], "caution": "Some of these results are doubtful; see the notes after them.", "structure": {"cell": {"a": 3.075, "c": 5.048}, "sites": [["Si", "2b", "1/3", "2/3", 0], ["C", "2b", "1/3", "2/3", 0.3758]], "relaxed_in": "r²SCAN", "starting_structure": "a measured one from the Crystallography Open Database"}, "values": {"net_doping_per_cm3": [1e+18, 1e+19, 1e+20, 1e+21], "seebeck_coefficient_microvolt_per_K": {"300 K": [575, 378, 189, 62], "600 K": [670, 472, 278, 113], "900 K": [727, 529, 332, 153]}, "seebeck_coefficient_with_scattering_by_density_of_states_microvolt_per_K": {"300 K": [523, 328, 149, 42], "600 K": [618, 420, 228, 80], "900 K": [673, 475, 281, 113]}, "seebeck_coefficient_by_axis_microvolt_per_K": {"a": {"300 K": [576, 378, 188, 60], "600 K": [666, 468, 273, 110], "900 K": [722, 523, 327, 149]}, "c": {"300 K": [575, 378, 193, 68], "600 K": [681, 483, 289, 120], "900 K": [738, 540, 343, 159]}}, "conductivity_over_relaxation_time_1e18_per_ohm_m_s": {"300 K": [0.024, 0.24, 2.5, 27], "600 K": [0.025, 0.25, 2.6, 27], "900 K": [0.026, 0.26, 2.6, 27]}, "conductivity_over_relaxation_time_by_axis_1e18_per_ohm_m_s": {"a": {"300 K": [0.026, 0.26, 2.7, 27], "600 K": [0.027, 0.27, 2.7, 27], "900 K": [0.027, 0.27, 2.7, 27]}, "c": {"300 K": [0.021, 0.21, 2.1, 27], "600 K": [0.023, 0.23, 2.3, 27], "900 K": [0.025, 0.25, 2.5, 28]}}, "fermi_level_below_the_valence_band_top_eV": {"300 K": [-0.1, -0.04, 0.03, 0.2], "600 K": [-0.26, -0.14, -0.02, 0.19], "900 K": [-0.45, -0.27, -0.08, 0.17]}, "conductivity_mass_in_electron_masses": {"300 K": [1.2, 1.2, 1.1, 1.1], "600 K": [1.1, 1.1, 1.1, 1.0], "900 K": [1.1, 1.1, 1.1, 1.0]}, "seebeck_mass_in_electron_masses": {"300 K": [1.9, 1.9, 1.9, 2.1], "600 K": [2.0, 2.0, 2.0, 2.1], "900 K": [2.0, 2.0, 2.0, 2.1]}, "highest_power_factor_over_relaxation_time_1e10_W_per_m_K2_s": {"300 K": 11, "600 K": 35, "900 K": 64}, "doping_at_that_power_factor_per_cm3": {"300 K": 8e+20, "600 K": 1e+21, "900 K": 1e+21}, "seebeck_coefficient_at_that_power_factor_microvolt_per_K": {"300 K": 70, "600 K": 113, "900 K": 153}, "with_a_coefficient_of_at_least_100_microvolt_per_K": {"highest_power_factor_over_relaxation_time_1e10_W_per_m_K2_s": {"300 K": 10}, "doping_at_that_power_factor_per_cm3": {"300 K": 4e+20}, "seebeck_coefficient_at_that_power_factor_microvolt_per_K": {"300 K": 102}}, "gap_of_these_bands_eV": 3.16}, "ground_state": {"method": "r²SCAN", "program": "our DFT code", "energy_above_hull_meV_per_atom": 0, "magnetic_order": "none"}, "notes_on_the_results": {"notes": ["The bands are r²SCAN's, corrected by a fit to HSE06's own levels at 69 k-points. Near the edges the fit misses a point that is left out of it by about 1 meV, on average.", "The bands have a gap of 3.16 eV, against a gap of 2.65 eV in r²SCAN with spin–orbit coupling.", "Within 0.3 eV of their top, the valence bands have maxima at Γ (one valley, shared by 2 bands) and at Γ (one valley, 0.12 eV lower).", "The highest power factor is sought among the dopings of 10¹⁷ to 10²¹ per cm³ that give the coefficient the carriers' own sign, and leave the Fermi level within 0.5 eV of the gap. At 600 and 900 K it is still rising at one of those limits. At 300 K its coefficient is under 100 μV/K in size, so the carriers' own conduction of heat would leave a poor thermoelectric.", "The remaining notes are on the crystal's structure and ground state.", "Another structure of this formula is level with the crystal within the error of its estimate. The estimate rests on a stored DFT result in VASP's r²SCAN, shifted by a fit to the scale of our DFT code's r²SCAN. Only the shift depends on a structure that a learned potential relaxed."], "on_the_method": {"known_error": "In our only tests with gaps over 1 eV in r²SCAN, on three oxides and TiCoSb, whose gaps reach 2.2 eV, it fell short of all 14 measured coefficients, typically by a third."}}, "run_times": {"this_property": ["Our DFT code, r²SCAN+SOC single point with band energies, 4 runs (4 atoms, 320 k-points): from 7 s (bands at 30 k-points) to 19 s (bands at 95 k-points) on 4 vCPUs (Intel Xeon), summing to 48 s.", "Gaussian-process model of a hybrid's correction to the bands, 3 runs: 1 s each on 4 vCPUs (AMD EPYC), summing to 3 s.", "Our DFT code, HSE06+SOC single point with band energies, 2 runs (4 atoms, 144 k-points, light settings): 11 s (bands at 20 k-points) and 16 s (bands at 28 k-points) on 16 vCPUs (AMD EPYC).", "BoltzTraP2, band interpolation and Boltzmann transport (4 atoms, 12 bands, 175 irreducible k-points): 11 s on 4 vCPUs (AMD EPYC).", "BoltzTraP2, band interpolation and search for valleys (4 atoms, 12 bands, 175 irreducible k-points): 6 s on 4 vCPUs (AMD EPYC).", "Together these used 12 vCPU-minutes."]}}